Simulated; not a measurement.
{"formula": "TiNbAuGa", "space_group": "Pmmm", "property": "plasma frequency and Fermi velocity", "method": {"name": "r²SCAN", "program": "The DFT code and BoltzTraP2 26.3.1", "known_error": "In our tests on 28 metals, its plasma frequencies missed the measured ones by 13% in the median and were mostly too high, most of all in the magnets Fe and FeSn, at 1.7 and 2.6 times the measured."}, "notes": ["BoltzTraP2 interpolated the bands from 1734 irreducible k-points. The sums over the Fermi surface are at 300 K, without spin–orbit coupling. The plasma frequency is Drude's, unscreened. All electrons are taken to have one mean free path λ, which isn't calculated. Correlations that make electrons heavier are left out.", "These are the figures of the magnetic order that is given, and can change much with that order."], "caution": "The crystal's structure or ground state is in some doubt; see the notes after the results.", "structure": {"cell": {"a": 3.848, "b": 4.079, "c": 4.2}, "sites": [["Ti", "1a", 0, 0, 0], ["Nb", "1d", 0.5, 0, 0.5], ["Au", "1f", 0.5, 0.5, 0], ["Ga", "1g", 0, 0.5, 0.5]], "relaxed_in": "r²SCAN", "starting_structure": "a calculated one from the Alexandria database"}, "values": {"plasma_frequency_eV": 3.47, "rms_fermi_velocity_1e5_m_per_s": 3.78, "resistivity_times_mean_free_path_1e-16_ohm_m2": 16.8, "lowest_plasma_frequency_eV": 3.22, "highest_plasma_frequency_eV": 3.9, "resistivity_times_mean_free_path_along_best_axis_1e-16_ohm_m2": 13.9, "resistivity_times_mean_free_path_along_worst_axis_1e-16_ohm_m2": 19.4}, "ground_state": {"method": "r²SCAN", "program": "dft", "energy_above_hull_meV_per_atom": 84, "magnetic_order": "antiferromagnetic"}, "notes_on_the_results": {"notes": ["The plasma frequency is 3.90 eV along c, 3.25 along a and 3.22 along b, with a root mean square of 3.47. On their own k-mesh, these sums have 0.53 states per eV and atom at the Fermi level.", "The resistivity times λ is 13.9 × 10⁻¹⁶ Ω m² along c, 18.1 along b and 19.4 along a, with a harmonic mean of 16.8.", "The remaining notes are on the crystal's structure and ground state.", "Only some starts reach its moments, and DFT often gives such a metal moments that the real one lacks, so this one's may not be real."]}, "run_times": {"this_property": ["r²SCAN single point with band energies, 9 runs (8 atoms, 1,584 k-points, spin-polarised): from 20 s (bands at 252 k-points) to 79 s (bands at 578 k-points) on 16 vCPUs, summing to 7.5 min.", "BoltzTraP2, band interpolation and Boltzmann transport, 4 runs (8 atoms, 18 bands): from 7 s (252 irreducible k-points) to 29 s (1,734 irreducible k-points) on 4 vCPUs (AMD EPYC), summing to 54 s.", "Together these used 2.1 vCPU-hours."]}}